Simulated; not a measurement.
{"formula": "Mg6HgCd2", "space_group": "P-62m", "property": "relaxed structure and formation energy", "method": {"name": "r²SCAN", "program": "our DFT code", "known_error": "On alloys and other crystals with few anions or none in our tests, it missed measured formation enthalpies by 0.05 eV per atom and volumes by 1.5% on average. Its competing phases and elements may have used any of our builds. Put on one zero, their energies agreed within 0.13 meV per atom in nine of ten, but about one magnetic run in fifty ended in another state."}, "notes": ["A learned potential took the relaxation's first steps, and DFT finished it. No distortion of lower symmetry was looked for, except any that an order of spins or orbitals brings, so the crystal may be unstable against one.", "The values with spin–orbit coupling rest on a further run, with no atom moved. All the others leave it out. In our tests on six compounds, our DFT code and VASP differed by 0.01 eV per atom on average in the coupling's effect on the formation energy.", "The hull is built from a list of measured and predicted phases of these elements, in the same method. Most of those were relaxed by a learned potential and then loosely by DFT, which in a few left the potential's cell as it was.", "The states at the Fermi level are averaged over about 0.1 eV.", "A label such as Mg1 counts that element's sites, in the structure's order.", "Our list of phases has no other structure of this formula, so none was compared."], "structure": {"cell": {"a": 8.171, "c": 3.322}, "sites": [["Mg", "3f", 0.3717, 0, 0], ["Mg", "3g", 0.7139, 0, 0.5], ["Hg", "1a", 0, 0, 0], ["Cd", "2d", "1/3", "2/3", 0.5]], "relaxed_in": "r²SCAN", "before_relaxation": {"source": "a calculated one from the Alexandria database", "space_group": "P-62m", "cell": {"a": 8.276, "c": 3.327}, "sites": [["Mg", "3f", 0.3719, 0, 0], ["Mg", "3g", 0.7129, 0, 0.5], ["Hg", "1a", 0, 0, 0], ["Cd", "2d", "1/3", "2/3", 0.5]]}}, "values": {"formation_energy_eV_per_atom": -0.138, "energy_above_hull_meV_per_atom": 0, "cohesive_energy_eV_per_atom": 1.57, "band_gap_eV": 0.0, "states_at_fermi_level_per_eV_per_atom": 0.28, "unenhanced_sommerfeld_coefficient_mJ_per_K2_per_mol_of_atoms": 0.65, "density_g_per_cm3": 4.94, "volume_Å3_per_atom": 21.34, "magnetic_order": "none", "formation_energy_with_spin_orbit_eV_per_atom": -0.157, "band_gap_with_spin_orbit_eV": 0.0, "states_at_fermi_level_with_spin_orbit_per_eV_per_atom": 0.28, "dimensions_of_bonding": 3, "is_polar": false, "nearest_neighbours_Å": {"Mg–Hg": 2.87, "Mg–Cd": 2.94}, "neighbours": {"Mg1": "1 Hg at 3.04 Å, 4 Cd at 3.07 Å and 8 Mg (4 at 3.22, 2 at 3.25 and 2 at 3.32 Å)", "Mg2": "2 Hg at 2.87 Å, 2 Cd at 2.94 Å and 8 Mg (4 at 3.22, 2 at 3.25 and 2 at 3.32 Å) [anticuboctahedron]", "Hg": "9 Mg (6 at 2.87 and 3 at 3.04 Å) and 2 Hg at 3.32 Å", "Cd": "9 Mg (3 at 2.94 and 6 at 3.07 Å) and 2 Cd at 3.32 Å"}, "lowest_mixture_of_other_formulas": [{"formula": "Mg2Cd", "space_group": "P-62m", "share_of_atoms": 0.667, "formation_energy_eV_per_atom": -0.092, "structure_is_from": "Alexandria"}, {"formula": "Mg2Hg", "space_group": "Pnma", "share_of_atoms": 0.333, "formation_energy_eV_per_atom": -0.225, "structure_is_from": "the Materials Project"}], "energy_above_that_mixture_meV_per_atom": -2}, "notes_on_the_results": {"notes": ["The formation energy is relative to hcp Mg, solid Hg and hcp Cd.", "The relaxed crystal is itself among the listed phases, one from Alexandria.", "No lower state came from starting with parallel spins."]}, "run_times": {"relaxation_and_ground_state": ["The learned potential PET-MAD, first guess at the structure, which DFT may not use (9 atoms): 13 s on 4 vCPUs (AMD EPYC).", "Our DFT code, r²SCAN single point, 5 runs (9 atoms): from 5 s (275 k-points, light settings) to 10 s (540 k-points) on 4 vCPUs (AMD EPYC), summing to 40 s.", "Our DFT code, r²SCAN relaxation (9 atoms, 275 k-points, 5 steps): 12 s on 4 vCPUs (AMD EPYC).", "Our DFT code, r²SCAN single point with band energies (9 atoms, 300 k-points, bands at 118 k-points): 8 s on 16 vCPUs (AMD EPYC).", "Our DFT code, r²SCAN single point with density of states (9 atoms, 144 k-points, 1,152-point k-mesh for the density of states): 12 s on 4 vCPUs (AMD EPYC).", "Our DFT code, r²SCAN+SOC single point with density of states (9 atoms, 144 k-points, 1,152-point k-mesh for the density of states): 15 s on 16 vCPUs (AMD EPYC).", "Together these used 11 vCPU-minutes."]}}